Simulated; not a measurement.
{"formula": "YAg2SnSe4", "space_group": "P2/m", "property": "orbital make-up of the electronic states", "method": {"name": "r²SCAN, with Löwdin's projections of the states", "program": "our DFT code", "known_error": "In our tests on 61 crystals, our DFT code and VASP agreed within 0.05 eV on a centre and 1 point on a share nine times in ten, but another choice of orbitals often changes a share by 10 to 60% of itself, and typically moves a centre by 0.1 eV, or by 0.3 for an early metal's d and 0.7 for a metal's p."}, "notes": ["Our DFT code projects the states on free atoms' orbitals, made orthogonal by Löwdin's method, and our own script averages over energy, so counts and shares are approximate.", "A shell's centre is the mean energy of the middle 80% of its filled states, over all its element's atoms, and its marks are the means around their 10% and 90% points. Its count includes its share of the bonds, so a formally empty shell has one too.", "Energies are from the Fermi level, and states are counted down to −12 eV, or −17 for Y 4d, Sn 5s, Sn 5p and Se 4p. A shell may have gaps between its marks, so its centre is a mean and needn't be a level. Weight in a distant band can pull a mark far out, and the centre too.", "Densities of states are of both spins, and are converged to about 5%, except beside narrow peaks and in dips. Those at the Fermi level are averaged over about 0.1 eV, so beside a steep edge they take in its tail.", "The rest of the states lies in shells that aren't named, such as most elements' outer s, or in no orbital, as between the atoms. Most metals' empty p shells aren't projected on, so their neighbours' counts and shares take in part of that weight.", "The d shell of Y is wide enough to take in part of the neighbours' states, so its weight in the filled states and at the Fermi level can be too high.", "These states are calculated without spin–orbit coupling, which would split Se 4p and Sn 5p."], "values": {"filled_shells": {"Ag 4d": {"electrons_per_atom": 9.9, "centre_eV": -3.72, "lower_mark_eV": -4.7, "upper_mark_eV": -2.1}, "Y 4d": {"electrons_per_atom": 1.8, "centre_eV": null, "lower_mark_eV": null, "upper_mark_eV": -1.1}, "Sn 5s": {"electrons_per_atom": 1.7, "centre_eV": -6.41, "lower_mark_eV": -10.2, "upper_mark_eV": -1.0}, "Sn 5p": {"electrons_per_atom": 1.8, "centre_eV": null, "lower_mark_eV": null, "upper_mark_eV": -1.6}, "Se 4p": {"electrons_per_atom": 4.7, "centre_eV": -3.03, "lower_mark_eV": -5.2, "upper_mark_eV": -1.0}}, "states_at_the_fermi_level_per_eV_per_atom": 0.16, "mean_states_per_eV_per_atom_in_ranges_from_the_fermi_level": {"−1.5 to 0 eV": 0.49, "−0.3 to 0 eV": 0.17, "0 to 0.3 eV": 0.18, "0 to 1.5 eV": 0.083}, "shares_at_the_fermi_level_percent": {"Se 4p": 50, "Sn 5s": 23, "Y 4d": 9, "Ag 4d": 7, "Sn 5p": 4, "the rest": 7}, "states_at_the_fermi_level_per_eV_per_atom_of_its_element": {"Ag 4d": 0.043, "Y 4d": 0.11, "Sn 5s": 0.3, "Sn 5p": 0.054, "Se 4p": 0.16}}, "structure": {"cell": {"a": 6.904, "b": 4.091, "c": 7.141, "beta": 110.16}, "sites": [["Ag", "1a", 0, 0, 0], ["Ag", "1f", 0, 0.5, 0.5], ["Y", "1e", 0.5, 0.5, 0], ["Sn", "1g", 0.5, 0, 0.5], ["Se", "2m", 0.2529, 0, 0.7489], ["Se", "2n", 0.2465, 0.5, 0.248]], "relaxed_in": "r²SCAN", "starting_structure": "a calculated one from the Alexandria database"}, "ground_state": {"method": "r²SCAN", "program": "our DFT code", "energy_above_hull_meV_per_atom": 34, "magnetic_order": "none"}, "notes_on_the_results": {"notes": ["Part of Y 4d lies far down, among the s bands, which pull its lower mark down to −12.3 eV, and can pull its centre too, which comes out at −3.94 eV, so neither is given as a value.", "Part of Sn 5p lies far down, among the s bands, which pull its lower mark down to −13.3 eV, and can pull its centre too, which comes out at −5.07 eV, so neither is given as a value.", "Within 1.5 eV of the Fermi level the density of states, per eV and atom and averaged over about 0.1 eV, is highest (0.89) at −1.30 eV. Unaveraged, it is under 0.002, as in a gap or a very light band, from about +0.93 to +1.48 eV."]}, "run_times": {"this_property": ["Our DFT code, r²SCAN single point with density of states (8 atoms, 324 k-points, 1,600-point k-mesh for the density of states): 35 s on 16 vCPUs (AMD EPYC)."]}}